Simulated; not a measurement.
{"material": "amorphous SiO₂/largely crystalline HfO₂ with an oxide layer of 75% Po and 25% Dy", "family": "dipole layers between amorphous silica and largely crystalline hafnia", "design": {"dopant": "Dy", "codopant": "Po", "share": 75}, "added_cations_1e14_per_cm2": {"Dy": 1.81, "Po": 5.44}, "method": "Learned potentials made this structure. NEP89 quenched the two films, and PET-MAD relaxed them, and then, with every mass set to 25 u, melted the middle of the stack at 5000 K, held it at 3200 K for 4.5 ps, cooled it to 1400 K in 9 ps and then to 100 K, and relaxed it. r²SCAN in our DFT code at 500 eV (PAW, Γ point, dipole correction) then relaxed it for up to 12 steps, towards 0.12 eV/Å. Atoms tagged 0 stayed where the potentials put them, and those tagged 2 moved as one body. The undoped stacks' and crystalline oxides' values were calculated beforehand in our DFT code, with the same PAW files. A threshold shift is the vacuum step of a blank, which is the same stack with a layer of HfO₂, less this stack's. The learned potential is poor for open 4f shells, so it melted Y in place of Dy, and only the DFT relaxation tells the two apart. There Dy is trivalent, with its 4f electrons held in the core, so their levels are left out of the gap.", "check_against_measurements": "This method missed its check: for six elements, differences between mean shifts were 0.32 V off, where 0.25 was allowed and predicting no change gives 0.44. That supports a large change's direction, and not its size. The other quantities are unchecked. Measured with Dy alone, in other stacks: about −0.25 V from a 1 nm cap, of which an unknown share reached the interface (Van Elshocht et al., Journal of Vacuum Science and Technology B 27, 209, 2009). No measured shift was compared for Po.", "limits": "There is no silicon channel, gate metal or fixed charge, and the layer was put at the interface by hand. The potentials have no explicit long-range electrostatics. PET-MAD's energies favour large dipoles more than r²SCAN's do, so it probably exaggerates differences between layers. The slab's free faces can set its gap. The melt's height is fixed by an assumed volume for each oxide, which the added thickness mostly repeats.", "note": "This is one small glass. Its step scatters from glass to glass by 0.6 to 1.2 V, depending on the layer, so only the mean of many is a prediction. A state's shares are as our DFT code divides it among the atoms, and another division would give other shares.", "caution": "Some of these results are doubtful; see the notes after them.", "zero_of_the_shifts": "The blank only adds HfO₂ to HfO₂, which should shift nothing, yet its vacuum step lies 0.26 ± 0.05 V from that of the stack with no layer, for an unknown cause. So the zero of these shifts is unsure by about that much, and those from the blank were mostly more negative than the measured ones.", "threshold_shift_of_all_cells_V": {"mean": -0.756, "standard_error": 0.068, "cells": 127, "mean_from_the_stack_with_no_layer": -0.495}, "r2SCAN": {"vacuum_step_hafnia_less_silica_eV": -0.401, "slab_gap_eV": 3.318, "highest_filled_state_shares": {"O": 0.95, "Si": 0.0, "Hf": 0.04, "Po": 0.0, "Dy": 0.0}, "lowest_empty_state_shares": {"O": 0.48, "Si": 0.01, "Hf": 0.03, "Po": 0.47, "Dy": 0.01}, "threshold_shift_V": -1.016, "largest_force_left_eV_per_angstrom": 0.559, "dopants": {"Dy": {"effective_coordination_number": 5.5, "oxygen_bond_angstrom": 2.303, "share_of_its_oxygens_on_Si": 0.31, "share_of_its_oxygens_on_Hf": 0.38}, "Po": {"effective_coordination_number": 3.66, "oxygen_bond_angstrom": 2.094, "share_of_its_oxygens_on_Si": 0.39, "share_of_its_oxygens_on_Hf": 0.33}}, "Si_O_Si_bridges": 43, "oxygens_on_one_Si": 10, "O_O_bonds": 0}, "structure_from_the_learned_potentials": {"cell_angstrom": [10.5, 10.5, 30.0], "elements": "O O O O O O Si O O O O O Si Si O O Si O O Si O O Si Si O O O Si O Si Si O O O O O Si O O O Si O O Si Si Si O Si Si Si Si Si O O Si Si O O O O O Si O O Si O O O O O O O Hf O Hf Hf O Hf Hf Hf O Hf O O O O O O O Hf Hf O Hf Hf O O O O Hf O O O Hf O O O O Hf O O O O O Hf O O O Hf Hf Hf O Hf O O O Hf Hf O O O O O O O O O O Hf Hf O O O Hf O Po Po O O O Po Po Dy O O O Dy Po O Po O O O O O O O O", "tags": "11011101000011110100001111110101011001101010001011111001111110011000000121112121222212212121211121221121211211122111211112222122112212222121112211111111111111111111111", "positions_angstrom": [[3.84, 2.267, 12.833], [3.076, 9.703, 15.324], [5.738, 10.232, 6.495], [10.018, 7.382, 14.584], [10.318, 5.199, 11.124], [4.454, 2.577, 10.223], [6.43, 6.566, 7.723], [1.168, 8.884, 13.19], [1.25, 0.537, 7.608], [0.655, 1.933, 5.488], [3.642, 8.702, 6.933], [6.142, 5.999, 9.245], [6.161, 5.569, 12.558], [5.286, 7.107, 10.152], [10.051, 1.364, 9.287], [10.179, 3.074, 15.795], [0.728, 7.141, 8.124], [2.173, 1.664, 9.733], [9.621, 7.134, 5.578], [8.644, 1.46, 8.462], [10.139, 5.967, 7.882], [3.02, 0.403, 5.815], [2.489, 7.911, 13.032], [7.797, 10.44, 12.884], [3.812, 8.685, 12.492], [8.398, 0.566, 11.494], [5.755, 8.63, 10.515], [3.182, 2.959, 14.165], [0.461, 9.756, 5.382], [5.012, 9.471, 11.705], [0.999, 1.764, 8.645], [2.81, 7.112, 14.432], [2.16, 6.698, 7.472], [0.921, 7.246, 9.71], [5.425, 4.178, 12.283], [4.944, 6.432, 7.009], [1.363, 0.512, 5.992], [7.7, 2.304, 9.483], [8.863, 9.318, 13.367], [7.773, 0.113, 8.236], [3.739, 1.172, 9.769], [8.379, 9.39, 6.066], [6.133, 6.056, 14.078], [7.14, 9.61, 7.123], [4.124, 10.233, 6.872], [3.674, 7.267, 7.644], [6.373, 1.945, 11.777], [10.28, 2.947, 6.472], [0.564, 6.65, 11.155], [10.119, 8.305, 13.27], [2.181, 0.527, 15.663], [7.816, 2.031, 11.074], [3.154, 1.825, 15.406], [0.056, 8.493, 7.529], [9.87, 8.713, 6.076], [4.977, 2.75, 11.767], [8.448, 0.491, 17.068], [0.934, 0.685, 14.624], [5.216, 6.493, 11.622], [4.191, 0.17, 10.962], [8.798, 3.157, 11.694], [9.252, 5.818, 6.525], [8.962, 2.128, 7.01], [7.717, 5.527, 12.026], [9.11, 4.705, 12.118], [9.746, 4.379, 5.882], [3.961, 7.389, 9.239], [6.796, 8.162, 7.786], [7.65, 5.815, 6.931], [4.055, 0.388, 8.366], [0.745, 3.134, 7.788], [1.946, 6.719, 12.026], [5.19, 6.657, 23.087], [10.332, 9.468, 18.679], [5.153, 0.36, 19.263], [8.682, 5.652, 19.306], [5.19, 2.773, 24.561], [6.9, 8.301, 20.472], [3.44, 4.069, 24.191], [1.723, 0.402, 19.169], [1.69, 2.774, 24.563], [6.941, 9.32, 24.188], [10.44, 0.29, 22.802], [6.94, 2.819, 22.606], [6.99, 1.662, 19.094], [5.192, 8.025, 24.558], [5.19, 10.465, 24.613], [1.688, 1.684, 20.936], [3.438, 2.818, 22.606], [1.752, 5.574, 18.867], [3.44, 9.319, 24.188], [8.724, 9.383, 20.689], [6.938, 4.069, 24.191], [10.422, 2.981, 20.463], [6.857, 9.674, 18.949], [6.789, 2.651, 16.077], [3.44, 0.291, 22.799], [7.921, 1.068, 14.061], [8.688, 6.655, 23.089], [10.444, 8.07, 22.602], [3.451, 6.804, 18.944], [8.688, 1.652, 20.97], [10.44, 9.317, 24.19], [8.693, 4.222, 20.797], [3.441, 5.542, 22.802], [1.62, 9.433, 20.583], [5.164, 1.66, 20.924], [1.69, 6.655, 23.086], [3.468, 9.596, 18.846], [10.381, 1.499, 19.072], [5.243, 4.207, 20.719], [8.69, 8.024, 24.56], [8.69, 10.466, 24.618], [6.965, 3.054, 20.533], [1.588, 0.41, 17.132], [10.089, 4.145, 18.738], [10.441, 2.817, 22.609], [8.604, 0.329, 19.294], [10.48, 8.174, 20.461], [3.461, 3.045, 20.452], [5.491, 8.299, 15.97], [5.191, 1.406, 23.088], [3.441, 8.068, 22.604], [1.69, 5.215, 24.614], [5.19, 5.215, 24.615], [5.246, 5.631, 19.231], [1.69, 1.405, 23.09], [8.691, 2.774, 24.563], [5.371, 5.562, 17.023], [1.688, 4.155, 20.332], [8.686, 5.215, 24.617], [6.939, 5.541, 22.801], [1.719, 6.935, 20.947], [6.944, 8.07, 22.603], [1.69, 8.024, 24.557], [6.942, 0.293, 22.8], [1.691, 10.465, 24.616], [3.402, 8.252, 20.451], [10.439, 4.069, 24.192], [5.141, 9.402, 20.759], [5.17, 6.902, 20.908], [8.69, 6.906, 20.945], [8.692, 1.407, 23.092], [10.438, 5.542, 22.803], [10.344, 2.332, 13.915], [3.316, 7.902, 16.274], [6.941, 6.845, 19.024], [3.384, 1.652, 19.01], [9.918, 7.554, 11.855], [6.714, 0.55, 15.955], [10.106, 9.009, 16.596], [4.567, 3.303, 16.81], [6.246, 9.884, 12.721], [10.486, 6.665, 19.07], [4.054, 4.059, 14.88], [0.222, 5.512, 15.574], [6.753, 6.684, 15.979], [3.765, 4.225, 18.705], [8.624, 3.162, 17.254], [5.154, 0.986, 17.247], [8.612, 7.84, 17.094], [9.692, 4.549, 13.63], [8.697, 5.144, 16.759], [1.167, 7.654, 16.769], [1.634, 3.412, 13.863], [7.047, 4.305, 18.827], [1.736, 5.07, 17.005]]}, "structure_after_r2SCAN": {"cell_angstrom": [10.5, 10.5, 30.0], "elements": "O O O O O O Si O O O O O Si Si O O Si O O Si O O Si Si O O O Si O Si Si O O O O O Si O O O Si O O Si Si Si O Si Si Si Si Si O O Si Si O O O O O Si O O Si O O O O O O O Hf O Hf Hf O Hf Hf Hf O Hf O O O O O O O Hf Hf O Hf Hf O O O O Hf O O O Hf O O O O Hf O O O O O Hf O O O Hf Hf Hf O Hf O O O Hf Hf O O O O O O O O O O Hf Hf O O O Hf O Po Po O O O Po Po Dy O O O Dy Po O Po O O O O O O O O", "tags": "11011101000011110100001111110101011001101010001011111001111110011000000121112121222212212121211121221121211211122111211112222122112212222121112211111111111111111111111", "positions_angstrom": [[3.774, 2.176, 12.881], [2.746, 9.73, 15.384], [5.738, 10.232, 6.495], [10.052, 7.458, 14.407], [10.16, 5.345, 11.235], [4.387, 2.578, 10.279], [6.43, 6.566, 7.723], [1.175, 9.026, 13.105], [1.25, 0.537, 7.608], [0.655, 1.933, 5.488], [3.642, 8.702, 6.933], [6.142, 5.999, 9.245], [5.984, 5.584, 12.62], [5.248, 7.05, 10.168], [10.048, 1.365, 9.284], [9.809, 3.036, 15.817], [0.728, 7.141, 8.124], [2.159, 1.636, 9.736], [9.621, 7.134, 5.578], [8.644, 1.46, 8.462], [10.139, 5.967, 7.882], [3.02, 0.403, 5.815], [2.432, 7.958, 13.047], [7.735, 10.52, 12.92], [3.802, 8.68, 12.526], [8.391, 0.69, 11.568], [5.769, 8.53, 10.607], [2.888, 2.882, 14.08], [0.461, 9.756, 5.382], [4.99, 9.44, 11.72], [0.999, 1.764, 8.645], [2.724, 7.205, 14.462], [2.16, 6.698, 7.472], [0.924, 7.223, 9.701], [5.375, 4.114, 12.453], [4.944, 6.432, 7.009], [1.363, 0.512, 5.992], [7.692, 2.316, 9.472], [8.838, 9.428, 13.376], [7.773, 0.113, 8.236], [3.726, 1.157, 9.778], [8.379, 9.39, 6.066], [5.909, 6.178, 14.1], [7.14, 9.61, 7.123], [4.124, 10.233, 6.872], [3.674, 7.267, 7.644], [6.304, 1.94, 11.753], [10.28, 2.947, 6.472], [0.486, 6.747, 11.165], [10.121, 8.459, 13.172], [1.778, 0.507, 15.645], [7.749, 2.104, 11.073], [2.747, 1.806, 15.382], [0.056, 8.493, 7.529], [9.87, 8.713, 6.076], [4.898, 2.729, 11.836], [7.881, 0.221, 16.989], [0.513, 0.656, 14.632], [5.008, 6.351, 11.578], [4.194, 0.12, 10.93], [8.639, 3.295, 11.702], [9.252, 5.818, 6.525], [8.962, 2.128, 7.01], [7.544, 5.643, 12.099], [8.943, 4.83, 12.199], [9.746, 4.379, 5.882], [3.961, 7.389, 9.239], [6.796, 8.162, 7.786], [7.65, 5.815, 6.931], [4.055, 0.388, 8.366], [0.745, 3.134, 7.788], [1.857, 6.785, 12.045], [4.682, 6.438, 23.032], [9.75, 9.257, 18.563], [4.672, 0.172, 19.192], [8.158, 5.407, 19.266], [4.681, 2.554, 24.506], [6.4, 8.093, 20.425], [2.931, 3.85, 24.136], [1.242, 0.235, 19.121], [1.182, 2.554, 24.508], [6.433, 9.101, 24.133], [9.932, 0.071, 22.747], [6.431, 2.6, 22.551], [6.51, 1.477, 19.015], [4.684, 7.806, 24.504], [4.681, 10.246, 24.558], [1.182, 1.46, 20.876], [2.929, 2.599, 22.551], [1.323, 5.407, 18.853], [2.932, 9.1, 24.133], [8.236, 9.168, 20.634], [6.429, 3.85, 24.136], [9.9, 2.742, 20.426], [6.363, 9.458, 18.911], [6.257, 2.549, 16.039], [2.932, 0.072, 22.744], [7.753, 1.084, 14.143], [8.179, 6.436, 23.034], [9.935, 7.85, 22.547], [2.985, 6.664, 18.896], [8.178, 1.426, 20.908], [9.932, 9.098, 24.135], [8.185, 4.003, 20.763], [2.933, 5.322, 22.747], [1.097, 9.21, 20.468], [4.673, 1.452, 20.859], [1.181, 6.436, 23.031], [2.973, 9.408, 18.744], [9.874, 1.279, 19.005], [4.704, 3.995, 20.687], [8.182, 7.805, 24.505], [8.181, 10.247, 24.563], [6.441, 2.836, 20.489], [1.123, 0.35, 17.093], [9.499, 3.847, 18.668], [9.932, 2.598, 22.554], [8.093, 0.112, 19.233], [9.958, 7.942, 20.39], [2.941, 2.85, 20.419], [5.142, 8.297, 16.12], [4.683, 1.187, 23.033], [2.933, 7.849, 22.549], [1.181, 4.996, 24.559], [4.681, 4.996, 24.56], [4.75, 5.429, 19.198], [1.181, 1.186, 23.035], [8.183, 2.555, 24.508], [4.811, 5.423, 17.038], [1.136, 3.922, 20.262], [8.178, 4.996, 24.562], [6.43, 5.322, 22.746], [1.221, 6.716, 20.86], [6.435, 7.851, 22.548], [1.181, 7.804, 24.502], [6.434, 0.074, 22.746], [1.182, 10.245, 24.561], [2.901, 8.071, 20.4], [9.93, 3.85, 24.138], [4.625, 9.205, 20.687], [4.704, 6.701, 20.849], [8.164, 6.692, 20.879], [8.183, 1.187, 23.037], [9.929, 5.322, 22.748], [10.034, 2.366, 13.917], [2.939, 7.94, 16.342], [6.474, 6.686, 18.894], [2.904, 1.469, 18.968], [9.894, 7.799, 11.718], [6.199, 0.475, 15.858], [9.725, 9.016, 16.472], [4.13, 3.234, 16.761], [6.21, 9.912, 12.724], [9.957, 6.428, 19.004], [3.652, 4.028, 14.846], [-0.486, 5.727, 15.786], [6.271, 6.585, 16.12], [3.201, 4.08, 18.689], [8.218, 2.984, 17.178], [4.688, 0.778, 17.188], [8.487, 7.483, 16.627], [9.455, 4.627, 13.726], [8.109, 4.959, 16.823], [0.809, 7.765, 16.761], [1.385, 3.176, 13.55], [6.485, 4.11, 18.826], [1.172, 5.08, 16.974]]}, "notes_on_the_results": {"known_limit": "Where our DFT code holds a lanthanide's 4f shell in the core, it uses pslibrary's PAW files with an added f projector. That projector was set by agreement with VASP, so a repeat in VASP isn't wholly independent. "}, "run_times": ["melt and quench of 2 cells with the learned potential PET-MAD, 64 runs (167 atoms): 2,096 to 4,806 s each on 4 vCPUs (AMD EPYC, Intel Xeon).", "r²SCAN relaxation in our DFT code, 128 runs (167 atoms): 538 to 2,374 s each on 16 vCPUs (AMD EPYC, Intel Xeon).", "HSE06 single point in our DFT code, 4 runs (167 atoms): 766 to 1,958 s each on 16 vCPUs (AMD EPYC, Intel Xeon)."]}